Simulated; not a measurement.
{"material": "amorphous SiO₂/largely crystalline HfO₂ with an oxide layer of 75% Sn and 25% Ag", "family": "dipole layers between amorphous silica and largely crystalline hafnia", "design": {"dopant": "Sn", "codopant": "Ag", "share": 25}, "added_cations_1e14_per_cm2": {"Ag": 1.81, "Sn": 5.44}, "method": "Learned potentials made this structure. NEP89 quenched the two films, and PET-MAD relaxed them, and then, with every mass set to 25 u, melted the middle of the stack at 5000 K, held it at 3200 K for 4.5 ps, cooled it to 1400 K in 9 ps and then to 100 K, and relaxed it. r²SCAN at 500 eV (PAW, Γ point, dipole correction) then relaxed it for up to 12 steps, towards 0.12 eV/Å. Atoms tagged 0 stayed where the potentials put them, and those tagged 2 moved as one body. The undoped stacks' and crystalline oxides' values were calculated beforehand in the DFT code, with the same PAW files. A threshold shift is the vacuum step of a blank, which is the same stack with a layer of HfO₂, less this stack's.", "check_against_measurements": "This method missed its check: for six elements, differences between mean shifts were 0.32 V off, where 0.25 was allowed and predicting no change gives 0.44. That supports a large change's direction, and not its size. The other quantities are unchecked. No measured shift was compared for Ag. No measured shift was compared for Sn.", "limits": "There is no silicon channel, gate metal or fixed charge, and the layer was put at the interface by hand. The potentials have no explicit long-range electrostatics. PET-MAD's energies favour large dipoles more than r²SCAN's do, so it probably exaggerates differences between layers. The slab's free faces can set its gap. The melt's height is fixed by an assumed volume for each oxide, which the added thickness mostly repeats.", "note": "This is one small glass. Its step scatters from glass to glass by 0.6 to 1.2 V, depending on the layer, so only the mean of many is a prediction. A state's shares are as the DFT code divides it among the atoms, and another division would give other shares.", "zero_of_the_shifts": "The blank only adds HfO₂ to HfO₂, which should shift nothing, yet its vacuum step lies 0.26 ± 0.05 V from that of the stack with no layer, for an unknown cause. So the zero of these shifts is unsure by about that much, and those from the blank were mostly more negative than the measured ones. This layer's mean shift is negative from the blank and positive from the stack with no layer, so the calculation doesn't show which way it moves a threshold.", "threshold_shift_of_all_cells_V": {"mean": -0.268, "standard_error": 0.071, "cells": 116, "mean_from_the_stack_with_no_layer": 0.018}, "r2SCAN": {"vacuum_step_hafnia_less_silica_eV": -2.326, "slab_gap_eV": 2.854, "highest_filled_state_shares": {"O": 0.44, "Si": 0.0, "Hf": 0.02, "Sn": 0.0, "Ag": 0.53}, "lowest_empty_state_shares": {"O": 0.58, "Si": 0.02, "Hf": 0.04, "Sn": 0.24, "Ag": 0.11}, "threshold_shift_V": 1.097, "largest_force_left_eV_per_angstrom": 0.545, "dopants": {"Ag": {"effective_coordination_number": 4.72, "oxygen_bond_angstrom": 2.487, "share_of_its_oxygens_on_Si": 0.1, "share_of_its_oxygens_on_Hf": 0.9}, "Sn": {"effective_coordination_number": 4.91, "oxygen_bond_angstrom": 2.013, "share_of_its_oxygens_on_Si": 0.38, "share_of_its_oxygens_on_Hf": 0.62}}, "Si_O_Si_bridges": 42, "oxygens_on_one_Si": 12, "O_O_bonds": 0}, "structure_from_the_learned_potentials": {"cell_angstrom": [10.5, 10.5, 29.0], "elements": "O Si O O Si Si O O O O O Si O Si O Si O O Si O O O O Si Si O Si O Si O Si O O O Si Si O O Si O O O Si O Si O Si Si Si O O O Si Si O O O Si O O O O O O O Si O O O O O O O O O Hf Hf O O O O O O O O Hf O O O O O O O Hf O O O O O O Hf Hf O O O O Hf O Hf Hf O O O Hf Hf O O O O Hf O O O Hf O Hf O O O Hf Hf Hf O Hf O Hf O Hf Hf Hf Hf O O Hf O O O O O O O Sn Sn O Sn O O O Sn Sn O Ag Sn O Ag", "tags": "100000110010011000101101101111001010101110010001001100001110001000001010212211122222122112221212211112211111122111121221112122222222221111221111111111111111111111111", "positions_angstrom": [[8.578, 9.348, 9.612], [5.124, 1.172, 6.218], [5.323, 3.706, 8.556], [8.865, 1.651, 5.921], [7.66, 2.62, 6.44], [10.136, 1.412, 6.891], [9.204, 3.505, 10.443], [4.116, 0.435, 10.243], [8.237, 4.099, 6.187], [4.528, 6.225, 8.562], [10.164, 9.356, 11.686], [8.641, 9.618, 8.048], [7.549, 8.554, 5.196], [5.446, 0.693, 11.104], [5.091, 1.264, 12.56], [0.167, 6.698, 8.582], [8.772, 8.165, 7.346], [3.753, 8.69, 9.023], [3.027, 10.08, 9.417], [9.89, 0.076, 7.769], [10.422, 1.152, 10.345], [10.189, 2.916, 12.816], [0.75, 8.021, 7.786], [9.311, 8.404, 10.719], [0.673, 0.098, 11.355], [2.434, 0.303, 8.082], [6.53, 8.299, 11.319], [8.062, 7.826, 11.571], [2.368, 3.922, 11.047], [3.473, 4.422, 10.012], [5.025, 7.752, 8.606], [9.002, 6.321, 5.377], [6.26, 1.803, 10.261], [10.246, 2.674, 7.919], [4.213, 2.542, 13.033], [6.013, 2.256, 8.753], [1.221, 0.606, 12.797], [3.163, 4.462, 7.158], [10.354, 2.639, 9.652], [2.253, 6.904, 14.33], [6.365, 9.905, 11.352], [3.552, 1.296, 5.838], [1.809, 5.321, 6.856], [5.759, 7.727, 12.643], [9.44, 5.14, 6.406], [1.423, 5.681, 8.409], [2.34, 0.419, 6.472], [1.025, 7.571, 15.283], [8.935, 7.883, 5.737], [7.305, 10.165, 7.323], [1.832, 9.872, 10.468], [2.947, 2.743, 12.035], [4.047, 4.688, 8.55], [1.264, 8.144, 6.236], [5.156, 1.198, 7.856], [0.493, 4.634, 6.136], [6.067, 7.805, 9.852], [9.153, 3.902, 12.063], [1.262, 3.299, 10.052], [9.471, 5.82, 7.883], [0.996, 1.225, 6.066], [10.416, 8.448, 5.333], [10.468, 6.362, 15.066], [2.024, 6.709, 5.99], [6.22, 2.295, 5.728], [6.49, 9.203, 6.275], [7.465, 2.416, 8.044], [5.609, 8.139, 7.13], [10.191, 7.228, 10.023], [2.268, 9.375, 5.949], [1.955, 5.181, 11.942], [5.518, 10.246, 5.54], [4.296, 5.014, 23.754], [5.437, 4.966, 20.19], [6.78, 10.263, 21.986], [8.255, 3.263, 23.373], [4.335, 6.588, 19.665], [8.047, 3.399, 18.343], [4.995, 6.323, 17.723], [1.53, 3.26, 21.988], [4.298, 8.512, 23.751], [6.777, 3.264, 21.991], [9.503, 3.272, 21.786], [4.298, 1.513, 23.751], [2.673, 10.04, 18.425], [5.665, 5.014, 22.281], [4.256, 10.265, 21.794], [1.474, 3.734, 14.571], [2.492, 7.153, 19.141], [1.53, 6.76, 21.99], [1.856, 1.508, 23.801], [9.55, 1.515, 23.74], [0.233, 1.423, 19.99], [0.417, 5.01, 22.273], [0.188, 8.947, 15.332], [7.11, 8.514, 23.802], [1.855, 5.008, 23.803], [3.109, 2.787, 17.823], [5.047, 8.502, 20.041], [9.49, 1.158, 15.052], [4.271, 10.42, 19.632], [0.42, 8.509, 22.27], [4.252, 6.765, 21.795], [10.327, 5.05, 20.104], [7.8, 6.038, 18.495], [5.4, 0.274, 17.974], [2.976, 3.387, 15.924], [0.549, 3.332, 18.306], [9.13, 6.917, 19.621], [0.42, 1.509, 22.27], [7.111, 1.512, 23.801], [8.178, 0.326, 17.734], [8.188, 1.477, 20.026], [9.257, 10.295, 19.594], [9.513, 3.124, 19.658], [1.856, 8.511, 23.801], [9.692, 5.398, 12.43], [6.779, 6.763, 21.991], [1.533, 10.26, 21.984], [4.159, 3.232, 19.636], [0.037, 6.853, 18.164], [8.133, 8.643, 19.536], [9.549, 5.015, 23.747], [1.605, 1.462, 18.269], [9.55, 8.512, 23.742], [8.256, 6.761, 23.374], [4.25, 3.268, 21.796], [9.503, 6.764, 21.785], [7.108, 5.013, 23.804], [3.001, 3.259, 23.38], [8.256, 10.261, 23.371], [5.668, 1.512, 22.279], [9.506, 10.264, 21.785], [3.003, 10.259, 23.377], [0.187, 8.628, 20.114], [1.349, 5.25, 18.561], [5.503, 1.564, 20.166], [6.651, 4.816, 17.372], [3.002, 6.759, 23.38], [5.668, 8.513, 22.279], [9.226, 10.108, 16.084], [2.898, 4.816, 19.74], [1.629, 1.622, 16.107], [1.307, 8.542, 18.358], [2.295, 5.212, 16.805], [6.867, 6.127, 15.098], [7.144, 3.648, 15.846], [3.857, 2.135, 14.58], [2.952, 1.543, 19.896], [7.652, 3.786, 12.641], [5.558, 3.262, 18.117], [6.532, 4.373, 14.141], [3.699, 6.57, 16.032], [4.52, 4.775, 15.544], [6.838, 1.679, 18.47], [5.002, 3.943, 13.011], [2.07, 7.84, 16.568], [7.619, 9.176, 15.343], [0.838, 5.374, 13.531], [0.62, 1.864, 14.213], [4.762, 8.237, 15.566], [4.288, 0.185, 15.87], [6.404, 7.932, 14.489], [0.085, 10.213, 17.899], [6.512, 8.55, 17.769]]}, "structure_after_r2SCAN": {"cell_angstrom": [10.5, 10.5, 29.0], "elements": "O Si O O Si Si O O O O O Si O Si O Si O O Si O O O O Si Si O Si O Si O Si O O O Si Si O O Si O O O Si O Si O Si Si Si O O O Si Si O O O Si O O O O O O O Si O O O O O O O O O Hf Hf O O O O O O O O Hf O O O O O O O Hf O O O O O O Hf Hf O O O O Hf O Hf Hf O O O Hf Hf O O O O Hf O O O Hf O Hf O O O Hf Hf Hf O Hf O Hf O Hf Hf Hf Hf O O Hf O O O O O O O Sn Sn O Sn O O O Sn Sn O Ag Sn O Ag", "tags": "100000110010011000101101101111001010101110010001001100001110001000001010212211122222122112221212211112211111122111121221112122222222221111221111111111111111111111111", "positions_angstrom": [[8.54, 9.382, 9.618], [5.124, 1.172, 6.218], [5.323, 3.706, 8.556], [8.865, 1.651, 5.921], [7.66, 2.62, 6.44], [10.136, 1.412, 6.891], [8.915, 3.376, 10.21], [4.071, 0.434, 10.25], [8.237, 4.099, 6.187], [4.528, 6.225, 8.562], [10.118, 9.344, 11.675], [8.641, 9.618, 8.048], [7.549, 8.554, 5.196], [5.372, 0.698, 11.138], [4.939, 1.336, 12.558], [0.167, 6.698, 8.582], [8.772, 8.165, 7.346], [3.753, 8.69, 9.023], [3.003, 10.069, 9.414], [9.89, 0.076, 7.769], [10.348, 1.161, 10.305], [9.695, 3.139, 12.751], [0.75, 8.021, 7.786], [9.25, 8.406, 10.707], [0.588, 0.098, 11.297], [2.434, 0.303, 8.082], [6.47, 8.284, 11.252], [7.998, 7.864, 11.581], [2.244, 3.934, 10.985], [3.379, 4.375, 9.959], [5.025, 7.752, 8.606], [9.002, 6.321, 5.377], [6.24, 1.747, 10.261], [10.246, 2.674, 7.919], [3.925, 2.539, 12.961], [6.013, 2.256, 8.753], [0.992, 0.698, 12.752], [3.163, 4.462, 7.158], [10.232, 2.629, 9.594], [1.358, 7.041, 13.911], [6.222, 9.871, 11.488], [3.552, 1.296, 5.838], [1.809, 5.321, 6.856], [5.538, 7.483, 12.328], [9.44, 5.14, 6.406], [1.423, 5.681, 8.409], [2.34, 0.419, 6.472], [0.028, 7.523, 14.865], [8.935, 7.883, 5.737], [7.305, 10.165, 7.323], [1.79, 9.895, 10.464], [2.742, 2.649, 11.865], [4.047, 4.688, 8.55], [1.264, 8.144, 6.236], [5.156, 1.198, 7.856], [0.493, 4.634, 6.136], [6.163, 7.878, 9.73], [8.817, 4.014, 11.705], [1.014, 3.446, 10.083], [9.471, 5.82, 7.883], [0.996, 1.225, 6.066], [10.416, 8.448, 5.333], [9.696, 6.147, 14.661], [2.024, 6.709, 5.99], [6.22, 2.295, 5.728], [6.49, 9.203, 6.275], [7.465, 2.416, 8.044], [5.609, 8.139, 7.13], [10.16, 7.275, 9.992], [2.268, 9.375, 5.949], [1.883, 5.143, 11.962], [5.518, 10.246, 5.54], [3.137, 5.039, 23.265], [4.322, 4.963, 19.652], [5.621, 10.288, 21.497], [7.096, 3.288, 22.884], [3.214, 6.653, 19.214], [6.631, 3.477, 18.098], [4.002, 6.586, 17.32], [0.372, 3.285, 21.498], [3.139, 8.537, 23.262], [5.618, 3.289, 21.502], [8.344, 3.296, 21.297], [3.14, 1.538, 23.262], [1.529, 10.04, 18.064], [4.506, 5.039, 21.792], [3.097, 10.29, 21.305], [1.056, 3.709, 14.375], [1.431, 7.225, 18.662], [0.372, 6.784, 21.501], [0.697, 1.533, 23.312], [8.391, 1.54, 23.25], [-0.919, 1.469, 19.543], [-0.742, 5.035, 21.784], [-0.976, 8.78, 14.973], [5.951, 8.539, 23.313], [0.696, 5.032, 23.314], [1.645, 3.218, 17.631], [3.966, 8.548, 19.623], [8.896, 1.232, 14.678], [3.157, 10.419, 19.153], [-0.739, 8.534, 21.781], [3.093, 6.79, 21.306], [9.234, 5.032, 19.617], [6.747, 6.051, 18.007], [4.299, 0.264, 17.518], [2.5, 3.469, 15.792], [-0.804, 3.291, 17.735], [8.108, 6.903, 19.094], [-0.738, 1.534, 21.78], [5.952, 1.537, 23.312], [7.132, 0.492, 17.23], [7.025, 1.457, 19.557], [8.131, 10.322, 19.102], [8.296, 3.149, 19.181], [0.697, 8.536, 23.312], [9.518, 5.466, 11.834], [5.62, 6.788, 21.502], [0.374, 10.285, 21.495], [3.008, 3.322, 19.201], [-0.97, 6.774, 17.658], [7.082, 8.646, 18.96], [8.39, 5.04, 23.258], [0.489, 1.491, 17.875], [8.392, 8.536, 23.253], [7.097, 6.786, 22.885], [3.092, 3.293, 21.307], [8.344, 6.789, 21.296], [5.95, 5.038, 23.315], [1.842, 3.284, 22.891], [7.098, 10.286, 22.882], [4.509, 1.537, 21.79], [8.347, 10.288, 21.296], [1.844, 10.284, 22.888], [-0.931, 8.631, 19.622], [0.329, 5.075, 18.04], [4.358, 1.648, 19.663], [5.55, 4.893, 16.888], [1.844, 6.784, 22.891], [4.51, 8.538, 21.79], [8.254, 10.222, 15.64], [1.76, 4.942, 19.442], [1.034, 1.507, 15.845], [0.204, 8.519, 17.877], [1.474, 5.347, 16.409], [6.202, 6.166, 14.91], [6.401, 3.677, 15.54], [3.408, 2.188, 14.468], [1.861, 1.573, 19.394], [7.284, 4.139, 12.197], [4.189, 3.226, 17.384], [6.266, 4.483, 13.791], [2.741, 6.734, 15.631], [3.773, 4.993, 15.318], [5.66, 1.692, 17.982], [4.647, 3.974, 12.898], [1.09, 7.964, 16.1], [6.586, 9.435, 14.905], [0.395, 5.272, 13.228], [0.118, 1.907, 14.026], [3.833, 8.267, 14.956], [3.152, 0.012, 15.249], [5.624, 7.915, 14.221], [-0.998, 10.251, 17.428], [5.419, 8.598, 17.325]]}, "run_times": ["melt and quench of 2 cells with the learned potential PET-MAD, 64 runs (165 atoms): 2,189 to 5,012 s each on 4 vCPUs (AMD EPYC, Intel Xeon).", "r²SCAN relaxation, 127 runs (165 atoms): 136 to 1,533 s each on 16 vCPUs (AMD EPYC, Intel Xeon).", "HSE06 single point, 4 runs (165 atoms): 758 to 1,166 s each on 16 vCPUs (Intel Xeon)."]}